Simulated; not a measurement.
{"reaction": "ZrCl3(NHtBu) → ZrCl3 + NHtBu", "what": "Loss of NHtBu from (tert-butylamido)trichlorozirconium as a radical, in the gas", "ligands": {"NHtBu": "tert-butylamido"}, "about": "Each species is calculated as one uncharged molecule in vacuum, in its lowest form found, whatever its form in a real solid, liquid or vapour. Molecules are chosen to fill series, and some have never been made.", "series": ["Loss of NHtBu from MCl3(NHtBu) as a radical, in the gas", "Loss of X from ZrCl3X as a radical, in the gas", "Loss of NHtBu from Zr(NHtBu)Z3 as a radical, in the gas"], "method": {"program": "The DFT code, in Gaussian basis sets, with all electrons and scalar relativity (X2C).", "structures": "Shapes, conformers and spins were searched with the learned potential OrbMol-v2. The lowest few of each spin were then relaxed in PBE0-D3(BJ), which also gave the harmonic vibrations. That used x2c-TZVPPall on C and H, and the energies' basis on other atoms.", "energies": "Single points on those structures, each with a search for lower electronic states, in x2c-TZVPPall (quadruple zeta from K on) with added diffuse functions, and with no counterpoise correction. Open shells are unrestricted, and so is a singlet where that lowers it. Each species has the spin that is lowest in ωB97M-V, which is the main method. ωB97M(2) is a double hybrid. Its second-order term can fail badly for a partly filled d shell, above all in the first row.", "CCSD(T)": "On restricted Hartree–Fock orbitals, in x2c-TZVPPall, plus MP2's change on going to x2c-QZVPPall with added diffuse functions. Hf to Hg instead have cc-pwCVTZ-PP and cc-pwCVQZ-PP, with core potentials. The valence is correlated, with any shells just under it, and the rest is frozen. It isn't extrapolated to a complete basis.", "thermal_terms": "An ideal gas at 1 bar, of rigid rotors with PBE0-D3(BJ)'s unscaled harmonic vibrations. The entropy of modes under about 100 cm⁻¹ is damped by Grimme's formula. Only one conformer counts, so entropies and free energies of floppy molecules are rough. All the methods share these terms, and the spin–orbit shift.", "charges_and_bond_orders": "Intrinsic charges and spin populations come from the DFT code's own form of intrinsic atomic orbitals, and bond orders are Wiberg–Mayer indices in similar orbitals.", "spin_orbit_coupling": "Its shift is that of self-consistent two-component PBE0, in a triple-zeta basis with spin–orbit core potentials on heavy atoms. A light degenerate radical has its first-order lowering instead, and a free F, Cl or Br atom has its hydride's shift plus that lowering (an atom's from the DFT code's built-in PBE atom)."}, "check_against_measurements": "This reaction counts as unchecked, as the check had too few cases like it. On 30 measured transition metals' bond enthalpies (nearly all to F, Cl or methyl, and none of them to Zr or Hf), ωB97M-V is off by a mean of 18 kJ/mol (4.8%), and passes the marks that were set beforehand.", "check_of_the_search": "Of 139 random reactions that were searched again, with 2.5 times the effort and other random starts, 0 of 263 species and 2 of 32 saddles came out over 4 kJ/mol lower. The largest fall in a barrier was 41 kJ/mol (13%). The reaction enthalpies moved by a mean of 0.1 kJ/mol (0.04%). That leaves out 1 whose repeat hadn't ended.", "products_less_reactants": {"enthalpy_at_298_K_kJ_per_mol": {"ωB97M-V": 402.5, "PBE0-D3(BJ)": 395.7, "r²SCAN-D4": 388.6, "ωB97M(2)": 409.4, "CCSD(T)": 409.6}, "agreement": "The 5 values agree on its sign. They span 21 kJ/mol, or 5% of ωB97M-V's.", "its_parts_kJ_per_mol": {"ωB97M-V electronic energy": 412.3, "spin–orbit shift": -0.1, "PBE0-D3(BJ) zero-point energy": -10.2, "heating to 298 K": 0.5}, "PBE0-D3(BJ)_entropy_at_298_K_J_per_mol_K": 186, "ωB97M-V_Gibbs_energy_at_1_bar_kJ_per_mol": {"298 K": 347, "500 K": 307, "700 K": 268}, "D3(BJ)_dispersion's_part_of_PBE0's_value_kJ_per_mol": 20.0}, "the_broken_bond_in_PBE0-D3(BJ)": {"ligand": "NHtBu", "distances_Å": {"Zr–N": 1.98}, "bond_order": 1.17, "relaxed_force_constant_N_per_m": 343, "ligand's_intrinsic_charge_e": -0.19, "ligand's_Bader_charge_e": -0.46, "electronic_energy_to_part_the_unrelaxed_fragments_kJ_per_mol": 428, "their_relaxation_afterwards_kJ_per_mol": {"the rest": -20, "the ligand": -3}}, "ceilings_on_the_rate": {"method": "A rough ceiling, as no path was searched: the equilibrium constant, times the rate at which the two products would rejoin if every collision of hard spheres 5 Å across did so, and at most kT/h. A barrier to rejoining, a change of spin or the need to line up makes the real rate lower, perhaps by powers of ten. It's the forward rate alone, in the high-pressure limit, so a small molecule at a reactor's pressure can be far slower, and a surface far faster. The rates aren't checked against measurements, and an error of 10 kJ/mol changes one 8-fold at 300 °C. The methods share their entropies, whose error can be tenfold too, and isn't in the spread.", "200 °C": {"log10_of_the_rate_per_s": {"ωB97M-V": -24.8, "PBE0-D3(BJ)": -24.1, "r²SCAN-D4": -23.3, "ωB97M(2)": -25.6, "CCSD(T)": -25.6}, "spread_across_methods_in_powers_of_ten": 2.3, "in_ωB97M-V": {"set_by": "the products' parting", "ΔH_kJ_per_mol": 401, "log10_of_the_prefactor_of_exp(−ΔH/RT)_per_s": 19.4}}, "300 °C": {"log10_of_the_rate_per_s": {"ωB97M-V": -17.0, "PBE0-D3(BJ)": -16.4, "r²SCAN-D4": -15.8, "ωB97M(2)": -17.7, "CCSD(T)": -17.7}, "spread_across_methods_in_powers_of_ten": 1.9, "in_ωB97M-V": {"set_by": "the products' parting", "ΔH_kJ_per_mol": 399, "log10_of_the_prefactor_of_exp(−ΔH/RT)_per_s": 19.4}}, "400 °C": {"log10_of_the_rate_per_s": {"ωB97M-V": -11.6, "PBE0-D3(BJ)": -11.0, "r²SCAN-D4": -10.5, "ωB97M(2)": -12.1, "CCSD(T)": -12.1}, "spread_across_methods_in_powers_of_ten": 1.6, "in_ωB97M-V": {"set_by": "the products' parting", "ΔH_kJ_per_mol": 398, "log10_of_the_prefactor_of_exp(−ΔH/RT)_per_s": 19.3}}}, "species": [{"species": "ZrCl3(NHtBu)", "name": "(tert-butylamido)trichlorozirconium", "formula": "C4H10Cl3NZr", "spin": "singlet", "starts_relaxed": {"by the learned potential": 24, "by DFT, until clearly higher": 1}, "in_PBE0-D3(BJ)": {"bonds_to_the_centre": [{"ligand": "Cl", "count": 2, "distances_Å": {"Zr–Cl": 2.351}, "bond_order": 0.95, "relaxed_force_constant_N_per_m": 220, "ligand's_intrinsic_charge_e": -0.39}, {"ligand": "Cl", "count": 1, "distances_Å": {"Zr–Cl": 2.338}, "bond_order": 1.03, "relaxed_force_constant_N_per_m": 229, "ligand's_intrinsic_charge_e": -0.35}, {"ligand": "NHtBu", "count": 1, "distances_Å": {"Zr–N": 1.98}, "bond_order": 1.17, "relaxed_force_constant_N_per_m": 343, "ligand's_intrinsic_charge_e": -0.19}], "angles_degrees": {"Cl–Zr–Cl": [110, 112], "Cl–Zr–N": [105, 109]}, "centre's_charge_e": {"intrinsic": 1.31, "Bader": 2.38}, "dipole_moment_D": 3.71, "highest_filled_level_eV": -7.69, "orbital_gap_eV": 5.65, "zero_point_energy_kJ_per_mol": 370.7, "entropy_at_298_K_J_per_mol_K": 488, "strongest_harmonic_infrared_bands_[cm⁻¹,km/mol]": [[411, 101], [419, 61], [552, 69], [1243, 144], [3135, 62]], "atoms_Å": "Zr 0.000 0.000 0.000; Cl -0.942 0.444 -2.108; Cl -1.058 1.319 1.633; Cl 2.319 0.297 -0.002; C -1.443 -3.412 1.949; C -1.452 -2.768 0.567; C -1.424 -3.839 -0.519; C -2.693 -1.899 0.407; N -0.269 -1.914 0.428; H -0.551 -4.028 2.084; H -2.317 -4.053 2.081; H -1.453 -2.647 2.727; H -0.528 -4.459 -0.428; H -2.295 -4.493 -0.439; H -1.423 -3.379 -1.508; H -2.735 -1.127 1.178; H -3.595 -2.506 0.496; H -2.716 -1.423 -0.577; H 0.583 -2.453 0.562"}}, {"species": "ZrCl3", "name": "zirconium trichloride", "formula": "Cl3Zr", "spin": "doublet", "⟨S²⟩_in_ωB97M-V": 0.751, "starts_relaxed": {"by the learned potential": 16, "by DFT, until clearly higher": 5}, "in_PBE0-D3(BJ)": {"bonds_to_the_centre": [{"ligand": "Cl", "count": 3, "distances_Å": {"Zr–Cl": 2.327}, "bond_order": 1.03, "relaxed_force_constant_N_per_m": 235, "ligand's_intrinsic_charge_e": -0.36}], "angles_degrees": {"Cl–Zr–Cl": [120]}, "centre's_charge_e": {"intrinsic": 1.07, "Bader": 1.92}, "centre's_intrinsic_spin_population": 1.05, "dipole_moment_D": 0.0, "highest_filled_level_eV": -6.25, "orbital_gap_eV": 3.61, "zero_point_energy_kJ_per_mol": 8.6, "entropy_at_298_K_J_per_mol_K": 342, "strongest_harmonic_infrared_bands_[cm⁻¹,km/mol]": [[423, 245]], "atoms_Å": "Zr 0.000 0.000 0.000; Cl 0.529 -2.262 0.126; Cl -2.108 0.664 -0.728; Cl 1.581 1.598 0.600"}}, {"species": "NHtBu", "name": "tert-butylaminyl radical", "formula": "C4H10N", "smiles": "CC(C)(C)[NH]", "spin": "doublet", "⟨S²⟩_in_ωB97M-V": 0.754}], "run_times": ["search over shapes, conformers and spins, with the learned potential OrbMol-v2, 3 runs (4 to 19 atoms): 11 to 117 s each on 4 vCPUs (AMD EPYC).", "PBE0-D3(BJ) relaxations and vibrations, in the DFT code (19 atoms): 331 s on 8 vCPUs (AMD EPYC).", "single points in four functionals, with PBE0's charges and bond orders, in the DFT code (19 atoms): 186 s on 8 vCPUs (AMD EPYC).", "PBE0-D3(BJ) relaxations and vibrations, in the DFT code, 2 runs (4 to 15 atoms): 48 to 356 s each on 4 vCPUs (AMD EPYC).", "single points in four functionals, with PBE0's charges and bond orders, in the DFT code, 2 runs (4 to 15 atoms): 59 to 65 s each on 4 vCPUs (AMD EPYC).", "PBE0 single points without and with spin–orbit coupling, in the DFT code (19 atoms): 34 s on 8 vCPUs (AMD EPYC).", "CCSD(T) in a triple-zeta basis, and MP2 in a quadruple-zeta one, in the DFT code (19 atoms): 620 s on 32 vCPUs (AMD EPYC).", "PBE0 single points without and with spin–orbit coupling, in the DFT code, 2 runs (4 to 15 atoms): 27 to 109 s each on 4 vCPUs (AMD EPYC).", "CCSD(T) in a triple-zeta basis, and MP2 in a quadruple-zeta one, in the DFT code (4 atoms): 82 s on 8 vCPUs (AMD EPYC).", "CCSD(T) in a triple-zeta basis, and MP2 in a quadruple-zeta one, in the DFT code (15 atoms): 133 s on 16 vCPUs (AMD EPYC).", "PBE0-D3(BJ) single points of the two unrelaxed fragments, in the DFT code (4 atoms): 12 s on 8 vCPUs (AMD EPYC)."]}